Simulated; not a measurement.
{"formula": "ErZn11Al", "space_group": "C2/m", "property": "relaxed structure and formation energy", "method": {"name": "r²SCAN", "program": "our DFT code", "known_error": "On compounds of trivalent lanthanides with 4f in the core in our tests, it missed measured volumes by 1.5% and five formation enthalpies by 0.1 eV per atom on average. Its competing phases and elements may have used any of our builds. Put on one zero, their energies agreed within 0.13 meV per atom in nine of ten, but about one magnetic run in fifty ended in another state."}, "notes": ["A learned potential took the relaxation's first steps, and DFT finished it. No distortion of lower symmetry was looked for, except any that an order of spins or orbitals brings, so the crystal may be unstable against one.", "The hull is built from a list of measured and predicted phases of these elements, in the same method. Most of those were relaxed by a learned potential and then loosely by DFT, which in a few left the potential's cell as it was.", "The states at the Fermi level are averaged over about 0.1 eV.", "A label such as Zn1 counts that element's sites, in the structure's order.", "Our list of phases has no other structure of this formula, so none was compared.", "Er is calculated as trivalent, with its 4f electrons held in the core, so their moment and levels are left out. Its PAW file is pslibrary's, regenerated with an added f projector that was set by agreement with VASP.", "Holding 4f in the core leaves false steps in formation energy from one lanthanide to the next. The energy above the hull mostly cancels these steps. A frozen 4f shell overstates the lanthanides' contraction."], "values": {"formation_energy_eV_per_atom": -0.197, "energy_above_hull_meV_per_atom": 7, "band_gap_eV": 0.0, "states_at_fermi_level_per_eV_per_atom": 0.21, "unenhanced_sommerfeld_coefficient_mJ_per_K2_per_mol_of_atoms": 0.5, "density_g_per_cm3": 7.7, "volume_Å3_per_atom": 15.16, "magnetic_order_without_4f_moments": "none", "dimensions_of_bonding": 3, "is_polar": false, "nearest_neighbours_Å": {"Zn–Zn": 2.54, "Zn–Al": 2.57, "Er–Zn": 3.08}, "neighbours": {"Er": "18 Zn at 3.08 to 3.35 Å and 2 Al at 3.34 Å", "Zn1": "8 Zn (4 at 2.55 and 4 at 2.70 Å), 2 Al at 2.60 Å and 2 Er at 3.35 Å [icosahedron]", "Zn2": "10 Zn at 2.54 to 2.69 Å and 2 Er at 3.34 Å [icosahedron]", "Zn3": "9 Zn at 2.54 to 2.88 Å, 1 Al at 2.57 Å and 2 Er at 3.21 and 3.22 Å [distorted icosahedron]", "Zn4": "12 Zn at 2.54 to 3.17 Å, 1 Al at 2.70 Å and 1 Er at 3.08 Å", "Al": "10 Zn (4 at 2.57, 2 at 2.60 and 4 at 2.70 Å) and 2 Er at 3.34 Å [icosahedron]"}, "lowest_mixture_of_other_formulas": [{"formula": "ErZn12", "space_group": "I4/mmm", "share_of_atoms": 0.75, "formation_energy_eV_per_atom": -0.206, "structure_is_from": "the Materials Project"}, {"formula": "Er2Zn16Al", "space_group": "R3m", "share_of_atoms": 0.183, "formation_energy_eV_per_atom": -0.273, "structure_is_from": "Alexandria"}, {"formula": "Al", "share_of_atoms": 0.067}], "energy_above_that_mixture_meV_per_atom": 7}, "structure": {"cell": {"a": 5.204, "b": 12.3, "c": 6.672, "beta": 112.66}, "sites": [["Er", "2a", 0, 0, 0], ["Zn", "2d", 0, 0.5, 0.5], ["Zn", "4e", 0.25, 0.25, 0], ["Zn", "8j", 0.1052, 0.3907, 0.2155], ["Zn", "8j", 0.1776, 0.1777, 0.3529], ["Al", "2c", 0, 0, 0.5]], "relaxed_in": "r²SCAN", "before_relaxation": {"source": "a calculated one from the Alexandria database", "space_group": "C2/m", "cell": {"a": 5.254, "b": 12.51, "c": 6.786, "beta": 112.69}, "sites": [["Er", "2a", 0, 0, 0], ["Zn", "2d", 0, 0.5, 0.5], ["Zn", "4e", 0.25, 0.25, 0], ["Zn", "8j", 0.1037, 0.3913, 0.2147], ["Zn", "8j", 0.1769, 0.1775, 0.3527], ["Al", "2c", 0, 0, 0.5]]}}, "notes_on_the_results": {"notes": ["The formation energy is relative to hcp Er (taken without spin, though weak 5d moments would lower that metal by about 20 meV per atom in r²SCAN with 4f frozen), hcp Zn and fcc Al.", "The relaxed crystal is itself among the listed phases, one from Alexandria.", "No lower state came from starting with parallel spins."]}, "run_times": {"relaxation_and_ground_state": ["The learned potential PET-OMat, first guess at the structure, which DFT may not use (13 atoms): 8 s on 4 vCPUs (Intel Xeon).", "Our DFT code, r²SCAN single point, 2 runs (13 atoms): 24 s (192 k-points, light settings) and 32 s (48 k-points, spin-polarised) on 4 vCPUs (Intel Xeon).", "Our DFT code, r²SCAN single point, 3 runs (13 atoms): from 14 s (192 k-points, spin-polarised, light settings) to 25 s (450 k-points) on 16 vCPUs (Intel Xeon), summing to 53 s.", "Our DFT code, r²SCAN relaxation, 2 runs (13 atoms): 30 s (240 k-points, 5 steps) and 40 s (450 k-points, 4 steps) on 16 vCPUs (Intel Xeon).", "Our DFT code, r²SCAN single point with band energies (13 atoms, 240 k-points, bands at 338 k-points): 26 s on 16 vCPUs (Intel Xeon).", "Together these used 44 vCPU-minutes."]}}